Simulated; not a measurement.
{"formula": "Ca4DyO(BO3)3", "space_group": "Cm", "property": "Bader charges", "method": {"name": "r²SCAN, with Bader's analysis of the density", "program": "our DFT code", "known_error": "In our tests on ten compounds of lanthanides with 4f in the core, our DFT code's charge on the lanthanide was 0.03 to 0.08 e higher than VASP's, and no other element's differed by more."}, "notes": ["Sites are numbered by element in the order of the structure's list, and are given only where an element's atoms differ by 0.05 e or more.", "A Bader charge is not an oxidation state: in a salt it's usually smaller, and in an alloy it also counts how the atoms share the space.", "Our own script averages the atoms' charges, and gives any maximum of the density on a bond between two like atoms of a non-metal or metalloid to those atoms.", "The remaining notes are on the crystal's structure and ground state.", "Dy is calculated as trivalent, with its 4f electrons held in the core, so their moment and levels are left out. Its PAW file is pslibrary's, regenerated with an added f projector that was set by agreement with VASP.", "The gap in r²SCAN is usually too narrow, but the 4f levels that are left out, above all Pr's and Tb's, can really lie inside a wide gap, and make the real one narrower still."], "structure": {"cell": {"a": 8.057, "b": 15.962, "c": 3.525, "beta": 101.24}, "sites": [["Ca", "4b", 0, 0.112, 0], ["Ca", "4b", 0.1206, 0.317, 0.3254], ["Dy", "2a", 0.3612, 0, 0.6748], ["B", "2a", 0.7315, 0, 0.372], ["B", "4b", 0.3085, 0.1937, 0.754], ["O", "2a", 0.1896, 0, 0.0958], ["O", "2a", 0.557, 0, 0.2755], ["O", "4b", 0.1498, 0.1727, 0.5572], ["O", "4b", 0.318, 0.4253, 0.4201], ["O", "4b", 0.3304, 0.2681, 0.9526], ["O", "4b", 0.4445, 0.1407, 0.7485]], "relaxed_in": "r²SCAN", "starting_structure": "a calculated one from the Open Quantum Materials Database"}, "values": {"mean_charges_e": {"Ca": 1.61, "Dy": 2.23, "B": 2.4, "O": -1.59}, "charges_of_unlike_sites_e": {"O1": -1.46, "O2": -1.59, "O3": -1.61, "O4": -1.6, "O5": -1.61, "O6": -1.59}, "mean_basin_volumes_Å3": {"Ca": 11.8, "Dy": 13.8, "B": 1.6, "O": 15.7}}, "ground_state": {"method": "r²SCAN", "program": "our DFT code", "energy_above_hull_meV_per_atom": 3, "magnetic_order_without_4f_moments": "none"}, "run_times": {"this_property": ["Our DFT code, r²SCAN single point with Bader charges (18 atoms, 192 k-points): 20 s on 16 vCPUs (AMD EPYC)."]}}